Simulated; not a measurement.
{"formula": "Zr4NiRu", "space_group": "I422", "property": "orbital make-up of the electronic states", "method": {"name": "r²SCAN, with Löwdin's projections of the states", "program": "our DFT code", "known_error": "In our tests on 61 crystals, our DFT code and VASP agreed within 0.05 eV on a centre and 1 point on a share nine times in ten, but another choice of orbitals often changes a share by 10 to 60% of itself, and typically moves a centre by 0.1 eV, or by 0.3 for an early metal's d and 0.7 for a metal's p."}, "notes": ["Our DFT code projects the states on free atoms' orbitals, made orthogonal by Löwdin's method, and our own script averages over energy, so counts and shares are approximate.", "A shell's centre is the mean energy of the middle 80% of its filled states, over all its element's atoms, and its marks are the means around their 10% and 90% points. Its count includes its share of the bonds, so a formally empty shell has one too.", "Energies are from the Fermi level, and states are counted down to −12 eV, or −17 for Zr 4d. A shell may have gaps between its marks, so its centre is a mean and needn't be a level. Weight in a distant band can pull a mark far out, and the centre too.", "Densities of states are of both spins, and are converged to about 5%, except beside narrow peaks and in dips. Those at the Fermi level are averaged over about 0.1 eV, so beside a steep edge they take in its tail.", "The rest of the states lies in shells that aren't named, such as most elements' outer s, or in no orbital, as between the atoms. Most metals' empty p shells aren't projected on, so their neighbours' counts and shares take in part of that weight."], "structure": {"cell": {"a": 6.417, "c": 5.63}, "sites": [["Zr", "8j", 0.1727, 0.6727, 0.25], ["Ni", "2a", 0, 0, 0], ["Ru", "2b", 0, 0, 0.5]], "relaxed_in": "r²SCAN", "starting_structure": "a calculated one, made by putting other elements into a structure from the Materials Project or the Crystallography Open Database and relaxing it with the learned potential PET-OMat"}, "values": {"filled_shells": {"Zr 4d": {"electrons_per_atom": 3.0, "centre_eV": -1.77, "lower_mark_eV": -3.7, "upper_mark_eV": -0.3}, "Ni 3d": {"electrons_per_atom": 8.8, "centre_eV": -2.36, "lower_mark_eV": -3.2, "upper_mark_eV": -1.3}, "Ru 4d": {"electrons_per_atom": 7.4, "centre_eV": -2.74, "lower_mark_eV": -3.8, "upper_mark_eV": -1.3}}, "states_at_the_fermi_level_per_eV_per_atom": 1.29, "mean_states_per_eV_per_atom_in_ranges_from_the_fermi_level": {"−1.5 to 0 eV": 0.96, "−0.3 to 0 eV": 0.99, "0 to 0.3 eV": 1.13, "0 to 1.5 eV": 1.05}, "shares_at_the_fermi_level_percent": {"Zr 4d": 71, "Ru 4d": 9, "Ni 3d": 8, "the rest": 12}, "states_at_the_fermi_level_per_eV_per_atom_of_its_element": {"Zr 4d": 1.37, "Ni 3d": 0.63, "Ru 4d": 0.7}}, "ground_state": {"method": "r²SCAN", "program": "our DFT code", "energy_above_hull_meV_per_atom": 53, "magnetic_order": "none"}, "notes_on_the_results": {"notes": ["Within 1.5 eV of the Fermi level the density of states, per eV and atom and averaged over about 0.1 eV, is highest (1.47) at +0.85 eV. It stays above half of that from +0.43 to +1.38 eV. Within 1.5 eV of the Fermi level it is lowest (0.59) at −1.15 eV."]}, "run_times": {"this_property": ["Our DFT code, r²SCAN single point with density of states (6 atoms, 9×9×9 k-mesh, 16×16×16 k-mesh for the density of states): 22 s on 16 vCPUs (AMD EPYC)."]}}